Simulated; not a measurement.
{"formula": "AgRhBr4", "space_group": "C2/m", "property": "band gap", "method": {"name": "HSE06, without phonons or spin–orbit coupling, but for the values that name the coupling", "program": "dft", "known_error": "In our tests on 13 compounds of Ru, Rh or Os without moments, to which it gave under 2.3 eV, HSE06's gap was always wider than the measured one, by 0.35 eV on average."}, "notes": ["HSE06's band edges were sought on its k-mesh, at points where the ground state's bands lie at or near their edges, and where its own levels pointed to a narrower gap. So a place that symmetry doesn't fix is usually taken from those bands, and is only rough.", "Coordinates of k are in the reciprocal axes of the conventional cell."], "structure": {"cell": {"a": 11.689, "b": 3.726, "c": 7.099, "beta": 102.17}, "sites": [["Ag", "2a", 0, 0, 0], ["Rh", "2d", 0, 0.5, 0.5], ["Br", "4i", 0.1198, 0, 0.4068], ["Br", "4i", 0.3718, 0, 0.1694]], "relaxed_in": "r²SCAN+rVV10", "starting_structure": "a calculated one from the Alexandria database"}, "values": {"band_gap_eV": 1.37, "gap_type": "indirect", "valence_top_at": "zone-boundary point k = (1, 0, 0)", "conduction_bottom_at": "near k = (1, 0.27, 0)", "least_direct_gap_eV": 1.98, "least_direct_gap_at": "near k = (0.59, 0, −0.23)", "band_gap_with_spin_orbit_eV": 1.37}, "ground_state": {"method": "r²SCAN+rVV10", "program": "dft", "energy_above_hull_meV_per_atom": 42, "band_gap_eV": 0.42, "magnetic_order": "none"}, "notes_on_the_results": {"notes": ["Spin–orbit coupling doesn't change the gap in r²SCAN on this structure, and so is taken not to change HSE06's."]}, "run_times": {"this_property": ["HSE06 single point with band energies (6 atoms, 108 k-points, bands at 10 k-points): 28 s on 16 vCPUs (Intel Xeon).", "r²SCAN single point, 2 runs (6 atoms): 7 s (72 k-points) and 13 s (288 k-points) on 4 vCPUs (Intel Xeon).", "r²SCAN single point with band energies (6 atoms, 200 k-points, bands at 235 k-points): 9 s on 16 vCPUs (Intel Xeon).", "r²SCAN single point with band energies, 2 runs (6 atoms, 200 k-points): 10 s (bands at 15 k-points) and 13 s (bands at 39 k-points) on 4 vCPUs (Intel Xeon).", "r²SCAN+SOC single point with band energies (6 atoms, 108 k-points, with a search for the band edges over many further k-points): 13 s on 16 vCPUs (Intel Xeon).", "Together these used 16 vCPU-minutes.", "Of these, the runs added for a study of the band edges with spin–orbit coupling (methods run: r²SCAN, r²SCAN+SOC) used 8.7 vCPU-minutes.", "A calculation may also rest on runs that weren't added for it."]}}